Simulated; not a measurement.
{"property": "capture of carriers at a defect's level", "host": "monoclinic HfO₂", "formula": "HfO2", "space_group": "P2_1/c", "defect": "Ca on a site of Hf next to La on a site of Hf", "symbol": "Ca_Hf–La_Hf", "level": "(-2/-3)", "method": "Every value is calculated by DFT, and not measured, in our plane-wave PAW DFT code. Each is under its method's name: the screened hybrid HSE06; DD-r²SCAN, which is r²SCAN with a share of 1/ε∞ = 0.22 of unscreened exact exchange; the middle-range hybrid HISS; or plain r²SCAN, whose gap is too narrow. The cell has 144 sites, on r²SCAN's lattice, with one mean-value k-point and smooth cutoffs centred on 510 eV (HSE06 and HISS) and 540 eV (DD-r²SCAN and r²SCAN). Each charge's start came from a search of many sites, shapes and spins in r²SCAN and HSE06, on an earlier build. HSE06 relaxed those starts. To find two states that a downhill path joins, one charge's structure is then given the other charge and relaxed. Each method relaxed both states at those spins, and followed each along the line through the minima, with closed shells kept unpolarised. Lower electronic states were searched for at both minima's structures, and not at the other points. The points take a looser SCF tolerance than the default, which moved a test's energy by under 0.2 meV. Where the carrier leaves its orbital on the defect, the difference of the two curves is extended as a straight line. Levels have Kumagai and Oba's correction (Phys. Rev. B 89, 195205), and count from that method's own band edges. The ions beyond the cell are added, as a second vibration that a point charge displaces, to the relaxation energies, Huang–Rhys factors, light, barriers and cross-sections. Cross-sections follow Alkauskas, Yan and Van de Walle (Phys. Rev. B 90, 075202), on each method's anharmonic curves. All take HSE06's electron–phonon coupling with the bands within 26 meV of the edge, uncorrected for the cell's charge, and a point charge's Sommerfeld factor at HSE06's harmonic mean mass. That analysis is by our own code. There is no spin–orbit coupling, dispersion term, vibrational entropy or narrowing of the gap by vibrations.", "lab_check": {"result": "This kind missed most of the marks that were set before it was compared with measurements. Only its levels passed. The figures are HSE06's, mostly for Si, Ge and GaN, and no gate oxide or silicon nitride was checked.", "levels": "Passed in HSE06 and DD-r²SCAN, and missed in the other two. 55 of 57 were found, and missed by 0.13 eV on average (10% of the gap), and by up to 0.67. DD-r²SCAN's missed by 0.13, HISS's by 0.18 and r²SCAN's by 0.28. Differences within a host missed by 0.14 eV, which is 90% of their mean size, though those over 0.2 eV had the right sign in 93% of pairs. The only three in oxides (Ga₂O₃ and ZnO) were all about 0.4 eV too shallow (34 to 71% of their depth). HSE06's gaps of GaN and AlN are 8% too narrow, and the other hybrids' 5 to 16% too wide. Oxides' gaps may be further off.", "relaxation_energies": "Missed. 20 were too large by 0.17 eV on average (53% of the measured mean), as an offset and not a factor, and the other hybrids' were larger still. In GaN about 0.07 eV of that comes from how the measured ones are defined. Changes within a host were good to 28%, and those over 0.1 eV had the right sign in 96% of pairs. Ten phonon energies were 37% too low, largely as they leave out the ions beyond the cell.", "light": "Missed. All 16 energies were too low, by 0.45 eV on average (17%; DD-r²SCAN's missed by 12% and HISS's by 11%) and by up to 1.3 in ZnO, though changes over 0.2 eV within a host all had the right sign. Ten widths in GaN were within 11% on average, but their order was unreliable.", "cross_sections": "Missed badly. 30 of 44 got a value. The 16 that release under three times their relaxation energy were off by a median factor of 10, and by up to 10⁵. The other 14 were off by a median factor of about 6,000, and by up to 10¹⁰ or more, nearly all too low, as were all 7 at attractive centres.", "barriers": "Missed. The cross-sections' own had a value for only 11, which missed by 0.02 eV on average, or as much as their size. Of the 16 classical barriers on the curves, 8 were under 0.1 eV, and the rest were 0.12 to 2.3 eV. So a high barrier or a small cross-section here doesn't show that the real capture is slow."}, "known_error": "A random sample, of 69 levels of 25 defects, was repeated in HSE06 in a cell about twice as large, at one k-point. In gaps over 2 eV the levels moved by 0.3% of the gap on average, the relaxation energies by 1.5% of their mean and the barriers by 5% of theirs. In narrower gaps those were 1.3%, 7% and 27%, the last mostly in a few cases. Cross-sections typically moved under twofold, but at worst by over 10⁵ (in Ge). By the later, fuller set of those repeats, about one in nine distances between the minima, and one in seven Huang–Rhys factors, moved by 10% or more. Searching 26 crossings in all coordinates changed their barriers by about 20% of their mean, and lowered 5 by over 0.1 eV. In a small cell, VASP's HSE06 repeated 172 sums of the two relaxation energies to 0.3% of their mean in the wider gaps, and to 0.5% in the narrower. In one more it ended in another electronic state, and was 55% higher. A barrier that rests on an extended curve is rough. Searching 61 defects again, with three times the random moves, found a lower state at 7 of their 183 stable charges (4%).", "definitions": "Q is the mass-weighted distance along the straight line from the higher charge's minimum (x = 0) to the lower's (x = 1). A charge's relaxation energy is its energy at the other's structure above its own minimum. Its phonon energy is from the cell's curvature along Q about that minimum, and its Huang–Rhys factor counts the phonons in its relaxation. A barrier on the curves is the least classical energy at which the two states meet, with the carrier at its band's edge. Tunnelling or a crossing off the line can make a real activation energy far lower, and a repulsive centre's field adds to it. Marcus's is (released − λ)²/4λ, for the mean relaxation energy λ, where the two are within twofold. A capture is inverted if it releases more than the final charge's relaxation energy. Light's energies are vertical ones, between the level and that band's edge. They're given where they lie in the gap and both charges keep the carrier on the defect, and don't show that it glows. A width is at half height, for a Gaussian. It takes one vibration along the line for all those in the cell, and so is narrower than they would give wherever soft and stiff ones both take part. A cross-section is for direct capture by many phonons alone, into one final structure, and is the coefficient over √(3kT/m), with the density-of-states mass. It leaves out capture through excited or hydrogen-like states, other vibrations, Auger capture and light, so a real one can be far larger. The carrier is taken to be in its band, though many oxides trap holes by themselves. A host's atom between the sites, with an empty site beside it, has sometimes just swung aside by about 1 Å, with its bonds whole. A small v is a vacancy.", "notes_with_values_in_HSE06_unless_they_name_another_method": ["In this host HSE06 traps a hole with no defect, about 0.11 eV from its band's edge. So a defect binds one only by as much as its level is deeper than that.", "Some of these results are doubtful; see the notes after them."], "band_gap_eV": {"HSE06": 5.72, "DD-r²SCAN": 6.58, "HISS": 6.58, "r²SCAN": 4.59}, "level_above_valence_band_eV": {"HSE06": 1.32, "DD-r²SCAN": 1.82, "HISS": 1.89, "r²SCAN": 0.63}, "distance_between_the_minima_u½Å": {"HSE06": 3.45, "DD-r²SCAN": 3.59, "HISS": 3.66, "r²SCAN": 3.0}, "longest_move_of_an_atom_Å": {"HSE06": 0.19, "DD-r²SCAN": 0.18, "HISS": 0.18, "r²SCAN": 0.18}, "part_of_each_relaxation_energy_from_ions_beyond_the_cell_eV": 0.28, "states": [{"charge": -2, "net_spin_μB": 1, "structure_in_HSE06": "One Ca lies on a 7-fold site of Hf, with 7 O at 2.15 to 2.51 Å. One La lies on a 7-fold site of Hf, with 7 O at 2.25 to 2.44 Å. Those two atoms are 3.43 Å apart.", "relaxation_is_a_rough_one_from_an_extended_curve_in": "HSE06 and r²SCAN", "relaxation_energy_eV": {"HSE06": 1.15, "DD-r²SCAN": 1.25, "HISS": 1.45, "r²SCAN": 0.74}, "phonon_energy_meV": {"HSE06": 26, "DD-r²SCAN": 27, "HISS": 28, "r²SCAN": 23}, "Huang_Rhys_factor": {"HSE06": 36.0, "DD-r²SCAN": 39.0, "HISS": 46.0, "r²SCAN": 23.0}}, {"charge": -3, "net_spin_μB": 0, "structure_in_HSE06": "One Ca lies on a 7-fold site of Hf, with 7 O at 2.16 to 2.39 Å. One La lies on a 7-fold site of Hf, with 7 O at 2.26 to 2.44 Å. Those two atoms are 3.41 Å apart.", "relaxation_energy_eV": {"HSE06": 1.44, "DD-r²SCAN": 1.52, "HISS": 1.59, "r²SCAN": 1.19}, "phonon_energy_meV": {"HSE06": 30, "DD-r²SCAN": 30, "HISS": 30, "r²SCAN": 30}, "Huang_Rhys_factor": {"HSE06": 42.0, "DD-r²SCAN": 45.0, "HISS": 47.0, "r²SCAN": 34.0}}], "electron_capture": {"reaction": "Ca_Hf–La_Hf(-2) + e⁻ → Ca_Hf–La_Hf(-3)", "centre": "repulsive", "energy_released_eV": {"HSE06": 4.4, "DD-r²SCAN": 4.76, "HISS": 4.69, "r²SCAN": 3.95}, "Marcus's_barrier_eV": {"HSE06": 1.86, "DD-r²SCAN": 2.05, "HISS": 1.65, "r²SCAN": 2.32}, "emitted_light_eV": {"HSE06": 2.96, "DD-r²SCAN": 3.24, "HISS": 3.1, "r²SCAN": 2.76}, "its_width_at_0_K_eV": {"HSE06": 0.56, "DD-r²SCAN": 0.57, "HISS": 0.57, "r²SCAN": 0.55}, "absorbed_light_that_frees_the_carrier_eV": {"DD-r²SCAN": 6.01, "HISS": 6.14}, "doubts_on_the_cross_section": "In HSE06 the capture releases over three times its relaxation energy, where one vibration gives far too little, and other routes usually take over.", "direct_multiphonon_cross_section_at_300_K_cm²": {"HSE06": "under 1e-24", "DD-r²SCAN": "under 1e-24", "HISS": "under 1e-24", "r²SCAN": "under 1e-24"}, "in_HSE06": {"coupling_eV_per_u½Å": 0.0097, "coupling_taken_at": "Ca_Hf–La_Hf(-2)", "Sommerfeld_factor_at_300_K": 0.00016}}, "hole_capture": {"reaction": "Ca_Hf–La_Hf(-3) + h⁺ → Ca_Hf–La_Hf(-2)", "centre": "attractive", "energy_released_eV": {"HSE06": 1.32, "DD-r²SCAN": 1.82, "HISS": 1.89, "r²SCAN": 0.63}, "barrier_rests_on_an_extended_curve_in": "HSE06, DD-r²SCAN, HISS and r²SCAN", "barrier_on_the_curves_eV": {"HSE06": 0.01, "DD-r²SCAN": 0.05, "HISS": 0.04, "r²SCAN": 0.0}, "Marcus's_barrier_eV": {"HSE06": 0.0, "DD-r²SCAN": 0.03, "HISS": 0.02, "r²SCAN": 0.03}, "emitted_light_eV": {"DD-r²SCAN": 0.57, "HISS": 0.43}, "absorbed_light_that_frees_the_carrier_eV": {"HSE06": 2.75, "DD-r²SCAN": 3.34, "HISS": 3.48, "r²SCAN": 1.82}, "doubts_on_the_cross_section": "A value over 1.4e-14 cm² passes what s-wave scattering allows at 300 K, so it only shows that the capture is very fast.", "direct_multiphonon_cross_section_at_300_K_cm²": {"HSE06": 2.5e-12, "DD-r²SCAN": 7.5e-13, "HISS": 9.9e-13, "r²SCAN": 2.2e-12}, "its_range_among_the_hybrids_in_decades": 0.5, "in_HSE06": {"coupling_eV_per_u½Å": 0.037, "coupling_taken_at": "Ca_Hf–La_Hf(-2)", "Sommerfeld_factor_at_300_K": 45.0, "coefficient_at_300_K_cm³_per_s": 1.6e-05, "cross_section_cm²": {"150 K": 5.1e-12, "450 K": 1.6e-12}, "its_activation_energy_near_300_K_eV": -0.03}}, "agreement_between_methods": {"the_level_lies": {"in the gap's lower half": "HSE06, DD-r²SCAN, HISS and r²SCAN"}, "the_lower_barrier_on_the_curves_is": {"the hole's": "HSE06, DD-r²SCAN, HISS and r²SCAN"}, "the_electron's_capture_is": {"inverted": "HSE06, DD-r²SCAN, HISS and r²SCAN"}, "the_hole's_capture_is": {"inverted": "HSE06, DD-r²SCAN and HISS", "not inverted": "r²SCAN"}, "range_of_λ_among_the_hybrids_as_percent_of_its_mean": 16}, "atoms_in_HSE06": {"orbital_that_takes_the_carrier": "By Löwdin's projections at x = 0.5 and one k-point, which can make like atoms differ, it has 63% on O12 (mostly p), 11% on O5 (mostly p) and 5% on O16 (mostly p), and 3% on the half of the atoms that is furthest from the defect.", "bonds_and_near_distances_that_change_most_Å_from_-2_to_-3": ["Hf1–O12 2.131 → 1.961", "O12–Ca1 2.513 → 2.363", "Hf1–O15 2.136 → 2.270", "O14–Hf2 2.156 → 2.286", "Hf2–O12 2.112 → 2.001", "Hf1–O17 2.159 → 2.249"], "columns": "atom | place at x = 0, in Å from the defect's middle | move to x = 1, in Å | moments at x = 0 and 1, in μB | Bader charges likewise", "nearest_atoms": ["Ca1 | 1.13 -1.28 0.13 | -0.03 0.04 0.09 | 0.01 0.00 | 1.59 1.59", "La1 | -1.13 1.28 -0.13 | 0.00 0.03 -0.03 | 0.01 0.00 | 2.18 2.17", "O2 | 2.24 0.50 -0.53 | -0.01 0.02 0.01 | 0.00 0.00 | -1.35 -1.35", "O3 | 0.32 -2.79 -1.31 | 0.01 0.01 0.02 | 0.00 0.00 | -1.40 -1.40", "O5 | -0.29 -0.15 1.54 | -0.18 0.03 -0.04 | 0.09 0.00 | -1.35 -1.40", "O6 | -2.36 3.11 0.55 | 0.00 0.01 0.00 | 0.00 0.00 | -1.35 -1.35", "O7 | -0.01 -0.19 -1.61 | 0.01 0.01 0.00 | 0.00 0.00 | -1.39 -1.39", "O8 | -0.12 -2.84 1.46 | -0.02 0.00 0.01 | 0.00 0.00 | -1.39 -1.39", "O9 | -1.98 2.12 -2.25 | 0.00 0.00 -0.03 | 0.00 0.00 | -1.35 -1.35", "O10 | 0.51 2.65 -1.28 | 0.01 0.01 -0.02 | 0.00 0.00 | -1.40 -1.40", "O11 | 0.04 2.58 1.56 | 0.03 -0.01 -0.02 | 0.00 0.00 | -1.40 -1.41", "O12 | 2.00 -0.32 2.28 | -0.07 -0.12 0.00 | 0.76 0.00 | -0.85 -1.34", "Hf1 | 3.65 -1.67 2.41 | -0.13 0.09 -0.01 | 0.01 0.00 | 2.74 2.74", "Hf2 | 0.57 1.08 2.95 | 0.07 -0.11 -0.06 | 0.00 0.00 | 2.75 2.74", "O14 | -0.49 2.57 4.09 | 0.01 -0.01 -0.01 | 0.00 0.00 | -1.41 -1.41", "O15 | 5.23 -2.73 1.45 | -0.01 0.01 -0.01 | 0.00 0.00 | -1.40 -1.41", "O16 | 2.37 2.07 3.13 | -0.01 0.05 0.03 | 0.04 0.00 | -1.35 -1.37", "O17 | 4.68 -2.65 4.03 | -0.02 0.02 0.00 | 0.00 0.00 | -1.41 -1.42"]}, "curves_in_HSE06": {"columns": "x | Q in u½Å | the cell's energy in eV above its own minimum, of Ca_Hf–La_Hf(-2) | of Ca_Hf–La_Hf(-3). Brackets mark a point that the curve leaves out, as one charge's electrons are changing their state there or before it, and a dash one that wasn't obtained.", "points": ["-1.16 | -4.00 | 1.405 | 5.048", "-0.77 | -2.64 | 0.605 | 3.442", "-0.38 | -1.31 | 0.146 | 2.147", "0.00 | 0.00 | 0.000 | 1.155", "0.25 | 0.86 | 0.061 | 0.661", "0.50 | 1.72 | 0.238 | 0.299", "0.75 | 2.58 | 0.505 | 0.076", "1.00 | 3.45 | (0.747) | 0.000", "1.34 | 4.62 | (0.962) | 0.148", "2.02 | 6.96 | – | 1.412", "2.37 | 8.16 | – | 2.613"]}, "host_crystal": {"primitive_cell_Å": ["5.1136 0.0000 -0.0068", "0.0000 5.1816 0.0000", "-0.8647 0.0000 5.2237"], "supercell_matrix": [[-1, 2, -1], [1, 2, 1], [2, -1, -1]], "nearest_image_Å": 12.4, "means_over_directions_in_r²SCAN": {"optical_permittivity": 4.55, "static_permittivity": 17.6, "mean_longitudinal_optical_phonon_meV": 83}, "masses_of_one_band_and_valley_in_HSE06": {"electron": {"density_of_states": 1.6, "harmonic_mean": 1.3}, "hole": {"density_of_states": 3.1, "harmonic_mean": 2.7}}}, "notes_on_the_results": {"notes_with_values_in_HSE06_unless_they_name_another_method": ["This Ca_Hf–La_Hf(-2) lies 0.21 eV above the lowest that was found at that charge, and so is metastable. The level between the two charges' lowest states is at 1.53 eV from the valence band's edge.", "Ca_Hf–La_Hf(-2) is never the lowest charge (a negative U), by at least 0.28 eV: -1 and -3 are equal at 1.81 eV from the valence band's edge.", "In the search for starts this pair at -3 lay above its separated parts at every Fermi level, so there it isn't bound, and would last only while they can't move.", "In DD-r²SCAN the carrier changes its orbital on the defect between the minima. The curves keep to one orbital, so barriers beyond that change are less sure."]}, "run_times": ["HSE06 relaxation and search for lower electronic states in our DFT code, 4 runs (144 atoms): 28 to 57 s each on one H100.", "HSE06 in our DFT code: both charges' relaxations, the points of both curves, and the searches for lower electronic states (144 atoms): 276 s on one H100.", "HSE06 relaxation of the perfect supercell, and band edges in the primitive cell, in our DFT code (144 atoms): 19 s on one H200.", "HSE06 electron–phonon couplings with the band edges in our DFT code (144 atoms): 168 s on one H100.", "DD-r²SCAN in our DFT code: both charges' relaxations, the points of both curves, and the searches for lower electronic states (144 atoms): 326 s on one H100.", "DD-r²SCAN relaxation of the perfect supercell, and band edges in the primitive cell, in our DFT code (144 atoms): 17 s on one H200.", "HISS in our DFT code: both charges' relaxations, the points of both curves, and the searches for lower electronic states (144 atoms): 391 s on one H100.", "HISS relaxation of the perfect supercell, and band edges in the primitive cell, in our DFT code (144 atoms): 49 s on one H200.", "r²SCAN in our DFT code: both charges' relaxations, the points of both curves, and the searches for lower electronic states (144 atoms): 1,397 s on 32 vCPUs (AMD EPYC 9755).", "r²SCAN relaxation of the perfect supercell, and band edges in the primitive cell, in our DFT code (144 atoms): 20 s on 32 vCPUs (AMD EPYC)."]}